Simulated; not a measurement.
{"formula": "C4H8ClN5", "space_group": "P-1", "property": "refractive index and optical absorption", "method": {"name": "r²SCAN+rVV10 by independent particles, moved to HSE06's gap, without excitons, local fields, phonons or spin–orbit coupling", "program": "dft", "known_error": "In our tests on three crystals of molecules or rare-gas atoms the refractive index was 6 to 9% too high, partly because their relaxed cells are denser than the measured ones."}, "notes": ["Local fields, which are strong in a molecule or a molecular ion, would lower the index most along its bonds, and can halve the birefringence.", "The onsets rest on HSE06's gap, which is too narrow in such crystals, and leave out excitons, which lower a real edge and so take back much of that error, or reverse it. In our two tests, that gap lay 0.3 and 0.4 eV above the measured edge of absorption.", "Coordinates of k are in the reciprocal axes of the conventional cell.", "The remaining notes are on the crystal's structure and ground state.", "In a crystal of molecules, the gap in r²SCAN+rVV10 was typically 35 to 45% narrower than by G₀W₀ in our tests."], "caution": "The crystal's structure or ground state is in some doubt; see the notes after the results.", "values": {"refractive_index_at_long_wavelengths": 1.74, "electronic_permittivity": 3.01, "refractive_index_at_589_nm": 1.77, "refractive_index_at_589_nm_by_polarisation": {"at 53° from a": 1.53, "at 32° from c": 1.8, "at 43° from a": 1.95}, "birefringence_at_long_wavelengths": 0.38, "birefringence_at_589_nm": 0.415, "abbe_number": 31, "onset_of_direct_absorption_at_1_per_μm_eV": 4.89, "onset_above_band_gap_eV": 0.08, "onset_of_direct_absorption_at_10_per_μm_eV": 5.18, "direct_absorption_at_589_nm_per_μm": 0, "efficiency_of_an_ideal_solar_cell_0.5_μm_thick_by_direct_absorption_percent": 0.0}, "structure": {"cell": {"a": 5.274, "b": 7.901, "c": 9.35, "alpha": 67.73, "beta": 77.37, "gamma": 69.88}, "sites": [["C", "2i", 0.0231, 0.3649, 0.3382], ["C", "2i", 0.0372, 0.9474, 0.8532], ["C", "2i", 0.0817, 0.8527, 0.7375], ["C", "2i", 0.2888, 0.789, 0.5157], ["H", "2i", 0.0641, 0.0896, 0.7978], ["H", "2i", 0.1631, 0.0442, 0.0828], ["H", "2i", 0.151, 0.5489, 0.3888], ["H", "2i", 0.1878, 0.2986, 0.1329], ["H", "2i", 0.1909, 0.8618, 0.9355], ["H", "2i", 0.2971, 0.514, 0.2122], ["H", "2i", 0.4365, 0.0785, 0.6179], ["H", "2i", 0.5016, 0.7642, 0.3085], ["N", "2i", 0.0621, 0.2697, 0.2364], ["N", "2i", 0.1516, 0.6659, 0.5346], ["N", "2i", 0.1649, 0.4842, 0.3095], ["N", "2i", 0.2583, 0.8858, 0.6156], ["N", "2i", 0.4659, 0.8257, 0.392], ["Cl", "2i", 0.4028, 0.3261, 0.9141]], "relaxed_in": "r²SCAN+rVV10", "starting_structure": "a measured one from the Crystallography Open Database"}, "ground_state": {"method": "r²SCAN+rVV10", "program": "dft", "energy_above_hull_meV_per_atom": 69, "magnetic_order": "none"}, "notes_on_the_results": {"notes": ["Every transition is moved up by 0.95 eV, which makes the least direct gap 4.84 eV, as in HSE06. The band gap in HSE06 is 4.81 eV, and without phonons nothing is absorbed between the two.", "The transition across r²SCAN+rVV10's least direct gap, at the zone-boundary point k = (0.5, 0, 0), is forbidden or nearly so: its Kane energy 2|p|²/m is under 0.01 eV. The first transition at that point whose mean Kane energy is 1 eV or more lies 0.87 eV higher.", "Some polarisation reaches 1 per μm at 4.86 eV, and at 4.97 eV all of them do, a spread of 0.11 eV. The first polarisation lies at 25° from c and the last at 53° from a, 86° apart.", "Up to 12 eV, the mean ε₂, smoothed by 0.1 eV, has peaks of 1.1 at 5.3 eV, 5.2 at 6.3 eV, 2.3 at 7.7 eV and 2.3 at 9.5 eV.", "The remaining notes are on the crystal's structure and ground state.", "Its volume ends 5% smaller and its cell's a ends 7% shorter than in the measured structure from which it began. The calculation leaves out thermal and zero-point expansion."]}, "run_times": {"this_property": ["HSE06 single point with band energies (36 atoms, 24 k-points, bands at 5 k-points): 29 s on 16 vCPUs (Intel Xeon).", "r²SCAN+rVV10 single point with independent-particle optics (36 atoms, 60 k-points, 30-point k-mesh for the optics, 141 bands, k·p interpolation between the k-points): 38 s on 16 vCPUs (Intel Xeon).", "r²SCAN+rVV10 single point with independent-particle optics (36 atoms, 60 k-points, 1 k-point for the optics, 54 empty bands): 22 s on 16 vCPUs (Intel Xeon).", "Together these used 24 vCPU-minutes."]}}